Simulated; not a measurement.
{"formula": "Ce2NiSe4", "space_group": "P2_1/m", "property": "band gap", "method": {"name": "HSE06, without phonons or spin–orbit coupling", "program": "dft", "known_error": "In our tests HSE06 left no gap in two magnets that are measured to have one of about 1 eV or more."}, "notes": ["The calculation keeps the crystal's symmetry, so it could miss a gap that needs orbitals or charges to order, or atoms to pair.", "The remaining notes are on the crystal's structure and ground state.", "r²SCAN leaves the 4f electron of trivalent Ce at the Fermi level, which can make an insulator a metal. A partly filled 4f shell has several states in r²SCAN, and a calculation can end in one that is up to 0.1 eV per atom above the lowest.", "Without a U, r²SCAN can turn an insulating sulfide or selenide with moments into a metal, as r²SCAN did GaV₄S₈ in our tests, though most such metals had no gap in HSE06 either.", "r²SCAN can give a metal moments that are too large, or that the real one lacks, and can choose the wrong order."], "caution": "The crystal's structure or ground state is in some doubt; see the notes after the results.", "structure": {"cell": {"a": 6.976, "b": 5.964, "c": 8.385, "beta": 106.98}, "sites": [["Ce", "2e", 0.2293, 0.25, 0.4303], ["Ce", "2e", 0.2409, 0.25, 0.9375], ["Ni", "2e", 0.7521, 0.25, 0.8187], ["Se", "2e", 0.9182, 0.25, 0.1028], ["Se", "2e", 0.9239, 0.25, 0.613], ["Se", "4f", 0.4925, 0.5046, 0.7456]], "relaxed_in": "r²SCAN", "starting_structure": "a calculated one from the Alexandria database"}, "values": {"band_gap_eV": 0.0}, "ground_state": {"method": "r²SCAN", "program": "dft", "energy_above_hull_meV_per_atom": 55, "band_gap_eV": 0.0, "magnetic_order": "ferrimagnetic", "kind_of_order_is_decided_in_this_method": false}, "notes_on_the_results": {"notes": ["Neither spin has a gap at the Fermi level in HSE06.", "The remaining notes are on the crystal's structure and ground state.", "The magnetic order is undecided, since the lowest states are too close to rank with confidence."]}, "run_times": {"this_property": ["HSE06 single point with band energies (14 atoms, 48 k-points, bands at 9 k-points, spin-polarised): 2.8 h on 16 vCPUs (Intel Xeon).", "PBEsol+U single point, 2 runs (14 atoms, 8 k-points, spin-polarised): 38 s to 4.0 min each on 4 vCPUs (Intel Xeon).", "PBEsol+U search for the lowest filling of the orbitals (14 atoms, 8 k-points, spin-polarised, light settings): 10 min on 4 vCPUs (Intel Xeon).", "HSE06 single point with band energies, with its SCF unconverged, 2 runs (14 atoms, 48 k-points, bands at 9 k-points, spin-polarised): 3.5 to 7.4 min each on 32 vCPUs (Intel Xeon).", "Together these used 51 vCPU-hours."]}}